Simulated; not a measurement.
{"formula": "Sc2NiZn3", "space_group": "R-3m", "property": "Bader charges", "method": {"name": "r²SCAN, with Bader's analysis of the density", "program": "our DFT code", "known_error": "In our tests on over 100 crystals, our DFT code's and VASP's mean charges of an element differed by 0.01 e in the median, and by about 0.3 e at most, in perchlorates, where our DFT code's match a calculation with all the electrons."}, "notes": ["A Bader charge is not an oxidation state: in a salt it's usually smaller, and in an alloy it also counts how the atoms share the space.", "Our own script averages the atoms' charges, and gives any maximum of the density on a bond between two like atoms of a non-metal or metalloid to those atoms.", "Electrons between the atoms, as in an electride, count as an atom's unless the density has a maximum there."], "structure": {"cell": {"a": 5.09, "c": 12.558}, "sites": [["Sc", "6c", 0, 0, 0.3738], ["Ni", "3a", 0, 0, 0], ["Zn", "9d", 0.5, 0, 0.5]], "relaxed_in": "r²SCAN", "starting_structure": "a calculated one from the Alexandria database"}, "values": {"mean_charges_e": {"Sc": 1.47, "Ni": -1.0, "Zn": -0.65}, "mean_basin_volumes_Å3": {"Sc": 11.9, "Ni": 18.0, "Zn": 17.3}}, "ground_state": {"method": "r²SCAN", "program": "our DFT code", "energy_above_hull_meV_per_atom": 37, "magnetic_order": "none"}, "run_times": {"this_property": ["Our DFT code, r²SCAN single point with Bader charges (6 atoms, 1,024 k-points): 17 s on 4 vCPUs (AMD EPYC)."]}}